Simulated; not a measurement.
{"title": "H• breaking the Si–O back bond of (*O)₂(*SiH)SiH, from the O side, on Si(100)-(2×1), with one H on each dimer atom", "sort": "a radical's attack on a back bond", "process": "chemical etching, by neutral molecules or atoms in a vacuum, with no ions, light or solvent", "equation": "(*O)₂(*SiH)SiH + H(g) → (*O)(*SiH)SiH• + *OH", "notation": "A star marks an atom that is bound to the rest of the solid, a dot a dangling bond, and (g) one molecule or atom in the gas.", "surface": "Si(100)-(2×1), with one H on each dimer atom. An O atom was put into each of two of the reacting atom's bonds to the solid.", "molecules": ["H, hydrogen atom"], "series": [{"series": "A radical breaks one of a surface atom's bonds (the etchant: H; the surface: Si(100)-(2×1), with one H on each dimer atom; the site: 1; the bond: to *O (a back bond); the atom's end groups: H; the atom's bonds to the solid: 3; the O atoms in its back bonds: 2)", "what_changes": "the atom that the radical attacks", "here": "its neighbour"}, {"series": "A radical breaks one of a surface atom's bonds (the etchant: H; the surface: Si(100)-(2×1), with one H on each dimer atom; the site: 1; the bond: to *O (a back bond); the atom's end groups: H; the atom's bonds to the solid: 3; the atom that the radical attacks: its neighbour)", "what_changes": "the O atoms in its back bonds", "here": "2"}], "method": {"slab": "The slab was cut from the bulk crystal, with 7 atomic layers and an H-capped back. The lowest 2 layers and their H are held. For this record DFT relaxed all but the 32 held atoms of the slab's 82 (Si₅₆H₂₄O₂), in a periodic cell of 10.87 by 10.87 Å at 90° (1.18 nm²) that is 25 Å high. The cell's sides and the held atoms' places were set beforehand, with our DFT code, another plane-wave PAW code.", "dft": "Plane-wave PAW DFT in VASP 6.6.1, with a cutoff of 500 eV, a 2×2 mesh of k-points shifted from Γ by 0.5 and 0.5 of a step, Gaussian smearing of 0.01 eV and a dipole correction. Each gas is one molecule in a box, at the same cutoff. The PAW datasets are VASP's H_GW, O_GW_new and Si, whose projectors are applied in real space on slabs. Structures were converged on r²SCAN+rVV10's own forces, to 0.03 eV/Å unless a doubt says otherwise, by our optimiser, in which a learned potential only chooses the next point. Each energy is then a single point from a fresh start, with its total moment held at a whole number. Where a closed shell on a slab had orbitals that polarise easily, or a narrow gap, a start with opposed moments was tried too, and a triplet if that won, if the gap was narrow or, in r²SCAN+rVV10, if one atom had filled and empty levels close together. A molecule with a small gap was tried at other total moments. Other methods began from r²SCAN+rVV10's moments, and on a slab kept an open shell's total. The lowest state is given, and that search can miss a lower one. The values in HSE06-D3(BJ), rev-vdW-DF2 and RPBE are such single points on r²SCAN+rVV10's structures, and not those methods' own minima or saddles. RPBE has no dispersion term, so can put a state that dispersion binds, as it does a large adsorbed molecule, far too high. Short launches in RPBE start each run, seed its spins, and print the charges of r²SCAN+rVV10's orbitals, which they then hold still. Their energies and forces, of which VASP can warn, aren't used. HSE06's exact exchange is on VASP's coarser grid (PRECFOCK = Fast), which by an estimate puts about 1% of such cases off by 0.02 to 0.05 eV, or over 10% of a small value.", "search": "Paths were searched with the potential PET-MAD (PET-MAD-S 1.6, learned from r²SCAN without spin), with D3(BJ) added. From 2 choices of reacting atoms it relaxed 80 poses with the bonds half made, tried to climb from 4 of them to saddles, and drove the bonds from 26 other starts, and found 0 paths. A path, or another reaction altogether, may exist. Beside those counts, a second search from 24 new starts, with another learned potential, offered DFT no further path. Paths that begin after some other reaction were refused. That was so for 1 of the first search's tries, so another reaction may come first. Products with no other broken bond were also sought from every side of the bond. In a further try DFT led the etchant to the bond along 5 open lines, which PET-MAD had helped to choose. On a line, one of the etchant's atoms was held near points 0.2 Å apart while the rest relaxed roughly, and was then let go. Saddles were sought freely from the humps of any line that ended as asked. Of 5 starts, none gave the step's new bonds with no other change, and 5 took the etchant to another atom or bond.", "zero_point_terms": "They are harmonic, from the vibrations of 8 atoms at and around the reacting bonds, with all the others held. DFT's are from central differences of 0.03 Å, which soften the turning of an X–H, so that a free H₂'s or HF's reads up to about 200i cm⁻¹. "}, "known_errors": ["For five abstractions of H from silanes and germane by H or Br atoms in the gas, whose measured activation energies are 0.03 to 0.22 eV, r²SCAN+rVV10 and HSE06-D3(BJ) gave no barrier, and CCSD(T) on r²SCAN+rVV10's paths was 67% too low, so all missed our mark. The highest step of one atom's removal didn't predict the measured activation energies of eight whole etches of Si and SiO₂, and missed our mark. Three of those, all by halogens or their atoms, had a stage for which no path to a stable product was found, and the other five were off by 0.8 eV on average (about 80%). These checks, and any counts of repeated searches, are from calculations in our DFT code, another code. The quickest 26 of 28 steps that were searched afresh in both codes had the same sort of outcome, though in one a search found only a part of the path. Their r²SCAN+rVV10 barriers and other energies differed by a mean 0.018 eV (under 2%), and by at most 0.05 eV but for two reaction energies (0.13 and 0.28 eV), whose searches probably found different products. The other 2 weren't compared.", "In a random 44 steps with a whole barrier, a harder search from another seed moved that by a mean 0.04 eV (3%), and lowered no highest saddle by over 0.05 eV, but in two it found only a barrier 0.3 or 0.5 eV (5 or 48%) higher. Of eight with a partial or stray path, it lowered one by 1.05 eV (75% of those barriers' mean). Of 11 with no barrier, it gave a saddle in one. ", "Energies are electronic ones, extrapolated to no smearing, with no zero-point, thermal or entropy terms and no spin–orbit coupling. They hold for this slab and coverage, and the slab's size wasn't varied for this case.", "So the lack of a path doesn't show that this step is hard."], "doubts": ["Semilocal DFT spreads an unpaired electron too widely, which usually lowers a radical's barriers, and can remove them.", "This is the flat monohydride, whereas a wafer that was last cleaned in HF is rougher and richer in H."], "reacting_bonds": {"mechanism_searched": "The radical binds to O, and the bond parts. An attack on the bond's other atom is another step.", "where_the_product's_search_began": "directly", "bonds_to_form": ["O81–H83"], "bonds_to_break": ["Si49–O81"]}, "outcome": "No path for this step was found, so the barrier is unknown. The search ended thus: “The search with the potential found no path.” The product is the lowest that a separate search with the potential found, relaxed by DFT.", "values": [{"quantity": "barrier", "definition": "No path was found.", "eV": null}, {"quantity": "reaction energy", "definition": "The energy of the surface after the step less that of the reactants apart. It's negative where the step releases energy.", "eV": {"r²SCAN+rVV10": -0.12, "HSE06-D3(BJ)": -0.09, "rev-vdW-DF2": -0.31, "RPBE": -0.14}, "agreement": "The slab's 3 methods with dispersion agree on the sign, and span 0.22 eV, or 183% of r²SCAN+rVV10's value. RPBE, without dispersion, has the same sign as r²SCAN+rVV10.", "zero_point_term_to_add_eV": {"r²SCAN+rVV10": 0.23}}], "states": {"about": "All of these are r²SCAN+rVV10's, unless a key names another method. An atom's number is its place in the cell, and a bonded neighbour is any atom within about 1.3 times the sum of the covalent radii, which at a saddle can be a mere contact. Energies count from the surface before the step, with any arriving gas far away. Stiff vibrations are the harmonic ones above 1300 cm⁻¹, of the atoms around the reacting bonds alone. An atom's moment is that within its Voronoi cell. A slab's gap and edges are those of the whole thin slab at its k-points, surface states and underside included, so they aren't the material's own. Those points omit Γ, so they can overstate even the slab's gap, and serve only to compare states. The dipole is the whole cell's, and is positive where its positive end is on top. Bader's charges are left out where their basins were doubtful, and on a slab with covalent bonds between like atoms, where their signs can mislead. Hirshfeld's are on another scale, and are usually several times smaller. ", "in_order": [{"state": "the surface before the step", "is": "a minimum", "lengths_Å": {"Si49–O81": 1.62}, "stiff_vibrations_per_cm": [2148, 2225], "bonded_neighbours_Å": {"Si49": "H73 1.48, O81 1.62, O82 1.62, Si52 2.40", "O81": "Si49 1.62, Si48 1.65"}, "hirshfeld_charges_e": {"Si49": 0.38, "O81": -0.3}, "gap_eV": {"r²SCAN+rVV10": 1.78, "HSE06-D3(BJ)": 2.23}, "band_edges_from_the_vacuum_eV": {"r²SCAN+rVV10": {"highest_filled": -5.26, "lowest_empty": -3.48}, "HSE06-D3(BJ)": {"highest_filled": -5.53, "lowest_empty": -3.29}}, "dipole_e_Å": 0.0, "angles_deg": {"Si49–O81–Si48": 139}}, {"state": "the arriving gas", "is": "an atom of H", "bonded_neighbours_Å": {"H83": "none"}, "hirshfeld_charges_e": {"H83": 0.0}, "moments_muB": {"molecule": 1.0, "H83": 1.0}}, {"state": "the surface after the step", "is": "a minimum", "energy_eV": -0.12, "lengths_Å": {"O81–H83": 0.97, "Si49–O81": 3.14}, "stiff_vibrations_per_cm": [2151, 2187, 3485], "bonded_neighbours_Å": {"Si49": "H73 1.49, O82 1.67, Si52 2.33", "O81": "H83 0.97, Si48 1.65", "H83": "O81 0.97"}, "hirshfeld_charges_e": {"Si49": 0.27, "O81": -0.29, "H83": 0.1}, "moments_muB": {"cell": 1.0, "Si49": 0.6}, "gap_eV": {"r²SCAN+rVV10": 1.52, "HSE06-D3(BJ)": 1.94}, "band_edges_from_the_vacuum_eV": {"r²SCAN+rVV10": {"highest_filled": -5.15, "lowest_empty": -3.63}, "HSE06-D3(BJ)": {"highest_filled": -5.4, "lowest_empty": -3.46}}, "dipole_e_Å": 0.01}]}, "structures": {"about": "Positions in Å of the reacting groups and the atoms that hold them, with the vacuum along +z. The minima and saddles are r²SCAN+rVV10's. The slab is periodic in its plane, so two bonded atoms may be printed a cell apart.", "the surface before the step": "Si48 1.25 3.84 13.76; Si49 3.45 4.70 15.72; Si52 5.07 3.08 15.04; H73 3.37 4.78 17.19; O81 1.96 4.42 15.13; O82 3.73 6.19 15.13", "the surface after the step": "Si48 1.12 3.99 13.81; Si49 4.35 4.77 16.08; Si52 5.33 2.92 15.05; H73 3.35 4.60 17.16; O81 1.36 4.93 15.14; O82 3.69 5.85 14.99; H83 2.08 5.59 15.11"}, "run_times": ["relaxations with the learned potential PET-MAD and D3(BJ) (82 atoms): 81 s on 8 vCPUs (AMD EPYC).", "r²SCAN+rVV10 relaxation in VASP, with the learned potential PET-MAD choosing the steps (82 atoms): 708 s on 16 vCPUs (AMD EPYC).", "r²SCAN+rVV10 single point in VASP, after a rough start in RPBE, 6 runs (82 to 83 atoms): 239 to 563 s each on 32 vCPUs (AMD EPYC).", "search for the step's paths with the learned potential PET-MAD and D3(BJ) (83 atoms): 5,960 s on 16 vCPUs (AMD EPYC).", "starts for a second search with the learned potential PET-MAD and D3(BJ) (83 atoms): 170 s on 8 vCPUs (AMD EPYC).", "searches for saddles and their ends with a learned potential, and not DFT (83 atoms): 190 s on one shared H100.", "search for the lowest product with the learned potential PET-MAD and D3(BJ) (83 atoms): 450 s on 16 vCPUs (AMD EPYC).", "r²SCAN+rVV10 relaxation in VASP, with the learned potential PET-MAD choosing the steps, 5 runs (82 to 83 atoms): 326 to 1,818 s each on 32 vCPUs (AMD EPYC, Intel Xeon).", "r²SCAN+rVV10 relaxation of a molecule in VASP, with the learned potential PET-MAD choosing the steps (1 atoms): 103 s on 8 vCPUs (AMD EPYC).", "r²SCAN+rVV10 single point of a molecule in VASP, after a rough start in RPBE (1 atoms): 146 s on 8 vCPUs (AMD EPYC).", "rev-vdW-DF2 single point of a molecule in VASP, after a rough start in RPBE (1 atoms): 72 s on 8 vCPUs (AMD EPYC).", "RPBE single point of a molecule in VASP, after a rough start in RPBE (1 atoms): 32 s on 8 vCPUs (Intel Xeon).", "HSE06-D3(BJ) single point of a molecule in VASP, after a rough start in RPBE (1 atoms): 55 s on 8 vCPUs (AMD EPYC).", "rev-vdW-DF2 single point in VASP, after a rough start in RPBE, 2 runs (82 to 83 atoms): 206 to 547 s each on 16 vCPUs (AMD EPYC).", "RPBE single point in VASP, after a rough start in RPBE, 2 runs (82 to 83 atoms): 170 to 460 s each on 16 vCPUs (AMD EPYC).", "HSE06-D3(BJ) single point in VASP, after a rough start in RPBE, 2 runs (82 to 83 atoms): 870 to 1,585 s each on 32 vCPUs (AMD EPYC).", "r²SCAN+rVV10 force constants by finite differences in VASP, 2 runs (82 to 83 atoms): 3,479 to 6,256 s each on 32 vCPUs (AMD EPYC).", "r²SCAN+rVV10 force constants by finite differences in VASP (1 atoms): 307 s on 8 vCPUs (AMD EPYC).", "search for open lines to the bond with the learned potential PET-MAD and D3(BJ) (83 atoms): 161 s on 16 vCPUs (Intel Xeon).", "r²SCAN+rVV10 search for a direct attack in VASP, with the learned potential PET-MAD choosing the steps, 5 runs (83 atoms): 3,536 to 5,814 s each on 32 vCPUs (AMD EPYC, Intel Xeon).", "search for an intact product with the learned potential PET-MAD and D3(BJ) (83 atoms): 494 s on 16 vCPUs (AMD EPYC)."]}